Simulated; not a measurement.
{"film": "amorphous In–Ga–Zn oxide (In:Ga:Zn = 2:1:3)", "defect": "one added H", "method": "Plane-wave PAW DFT in VASP 6.6.1, with the potentials In_d, Ga_d_GW, Zn, O and H, at 450 eV, in a periodic amorphous cell of about 72 metal atoms, made self-consistent at the one k-point (¼, ¼, ¼). Each run begins with a rough one in PBEsol, which in a charged cell gives a BRMIX warning, as it starts from neutral atoms. Every run is a single point at a structure that r²SCAN relaxed in our DFT code, in a cell that a learned potential had quenched. A defect's structure is a minimum from a search about one site. It needn't be the lowest there, nor its charge the stable one. The cell has one defect for about 100 O, and a uniform background cancels any charge. Its O are matched to the perfect film's by the least movement, which also names any vacant site, and a distance from the defect is from the nearest of that site and its H. r²SCAN and LAK are meta-GGAs, and HSE06 is a screened hybrid. A shift is a core electron's binding energy, as XPS sees it, less its element's mean in the perfect cell. An initial-state shift has no hole, and is that of the depth of r²SCAN's 1s level, for the metals too. A shift with the hole comes from the cost in total energy of taking an electron from one atom's O 1s, In 3d, Ga 2p or Zn 2p shell and out of the cell, while the valence electrons relax, without spin, and the atoms and the other core electrons are held. That cost less the 1s level's depth is set against its mean over eight O, or two atoms of that metal, drawn at random from the perfect cell, and the difference is added to the initial-state shift. A defect's cell is aligned with the perfect one on the levels of the half of the atoms that lie furthest from the defect. The atoms described are any hydroxyl's O, the nearest metal to any H on metal and, where electrons are trapped, the nearby metal or pair of metals whose spheres gain most s electrons in r²SCAN. Beside an H, those must also match the metals that hold the electrons in our DFT code. If that leaves no O or no metal, the most changed one is added, which is that within 4 Å whose 1s level the defect moves most, up or down. In, Ga and Zn count as bonded to O within 2.65, 2.35 and 2.5 Å, and to H within 2.45, 2.2 and 2.25, and H to O within 1.3.", "film's_making": "The film is modelled by 7 cubic, periodic and stoichiometric cells of 162 atoms, with no surface and no hydrogen of their own. A learned potential cooled each from a melt, at 10 K/ps from 1,900 to 700 K, at no pressure. 3 more of this film's cells were dropped for beginning to crystallise. r²SCAN relaxed the cells to zero pressure, though a cube keeps a shear stress of about 1 GPa, and aged them: it put a vacancy (neutral, and +2) or a proton at each O, or a hydride beside each metal atom, relaxed, undid that and relaxed again, and kept any form that was over 0.04 eV lower with no O–O or metal–metal bond. A wider search can still find lower ones. A sputtered or ALD film isn't made so, and its structure may differ.", "known_errors": "An initial-state shift can have the wrong sign beside a defect: in our first 450 or so defects, r²SCAN's hole added 0.4 to 1.0 eV at a hydroxyl, and took 0.3 to 1.0 eV from a metal with trapped electrons, 0.2 ± 0.1 from a hydride's metal and 0.1 ± 0.2 from an O beside a vacancy. Beside a charged defect that was alone, with no free carriers, the shifts would be roughly 0.2 eV higher for each positive charge and lower for each negative one, which can be 100% of them, and that isn't added. The few drawn atoms leave the zero of the shifts with a hole unsure by about 0.04 eV, or 8% of a shift of 0.5 eV. In five defects' cells, a cutoff of 600 eV or four k-points moved r²SCAN's shifts by at most 0.01 eV, or 2% of their mean size. Between gases, such shifts were within about 5% of those of PySCF with all electrons, though each metal had only two or three gases. No larger cell was tried, and no second code has repeated a film.", "lab_check": "Against hydroxyls' measured O 1s shifts in eight crystalline hydroxides and oxyhydroxides, r²SCAN's were 14% (0.16 eV) off on average, mostly too small, which passes our bar of 25%. LAK's and HSE06's were 12% off. In amorphous InGaZnO₄, ZnGa₂O₄ and ZnAl₂O₄, seven separations of O 1s from a metal's line, less the same in that metal's own oxide, were 92% (0.23 eV) off in r²SCAN, which misses that bar, though the sources themselves scatter by 0.1 to 0.3 eV. The shifts of metal–metal bonds in GaSe and InSe had the right sign and were 33% too small, but are too few for a test. No shift at a vacancy or a hydride was checked.", "series": "XPS shifts: added H atoms in amorphous In–Ga–Zn oxide (In:Ga:Zn = 2:1:3)", "cell": {"name": "cell 4, site 155", "atoms_with_no_defect": "In24 Ga12 Zn36 O90", "side_Å": 12.63, "film's_density_g/cm³": 6.06}, "charge": "−1", "hydrogen_is": "a hydroxyl", "atoms_within_4_Å_of_the_defect_or_described_below,_by_their_numbers_in_this_cell,_xyz_in_Å": "H 162: 0.00 0.00 0.00; O 98: -0.46 -0.87 -0.22; O 155: 0.87 1.34 0.35; Ga 34: 1.02 -1.80 -1.10; O 139: 1.38 -0.27 -2.11; In 5: -1.30 -1.74 1.55; Zn 40: -0.40 2.67 -0.47; O 82: 0.54 -0.82 2.56; O 96: -1.21 1.60 -1.99; In 19: 0.59 1.44 2.45; In 1: 2.71 1.03 -0.92; O 95: 2.09 -2.23 0.44; In 11: -2.91 0.89 0.60; Zn 48: 0.48 1.39 -2.82; Zn 69: -2.19 -0.12 -2.36; O 83: -3.01 -0.68 1.95; O 107: -3.57 -0.24 -1.00; O 111: 0.19 -3.36 -1.60; In 7: 2.75 -1.21 2.22; O 108: -2.46 -2.93 -0.12; O 160: -1.43 3.47 0.99; O 116: 3.87 0.05 0.68", "about_this_form": ["This form is a minimum in r²SCAN, but not in HSE06. Relaxing it in HSE06 in our DFT code led to another structure, with a move of 1.0 Å and a formation energy about 0.2 eV lower. All values here, HSE06's included, are at r²SCAN's structure.", "In r²SCAN this form's highest filled level lies over the conduction edge or within 0.3 eV of it, so in a larger cell the band may take its electrons.", "Its H is bonded as at charge +1, and metals nearby trap the two further electrons. Except in Ga-rich films with no In, such forms nearly always lie over their site's form at +1 in HSE06, even with the Fermi level at the conduction edge."], "atoms": [{"line": "O 1s of atom 98", "is": "a hydroxyl's O", "neighbours_(and_how_many_O_each_metal_has)": "Ga at 1.95 Å (5 O), In at 2.15 Å (6 O); H at 1.011 Å", "from_the_defect_Å": 1.01, "in_the_perfect_film": "Ga at 1.87 Å (5 O), In at 2.10 Å (6 O), In at 2.12 Å (5 O)", "moved_from_there_Å": 0.19, "initial-state_shift_in_r²SCAN_eV": 0.56, "of_which_the_change_from_the_perfect_film_eV": 0.94, "shift_with_the_hole_eV": {"r²SCAN": 1.19, "LAK": 1.33, "HSE06": 1.18}}, {"line": "In 3d of atom 11", "is": "a metal with a share of the trapped electrons", "neighbours": "O at 2.07 and 2.07 Å; nearest metal Zn at 2.67 Å", "from_the_defect_Å": 3.11, "in_the_perfect_film": "O at 2.09, 2.10, 2.11, 2.12 and 2.25 Å; nearest metal Zn at 2.89 Å", "moved_from_there_Å": 1.14, "s_electrons_gained_in_r²SCAN": 0.31, "initial-state_shift_in_r²SCAN_eV": 0.26, "of_which_the_change_from_the_perfect_film_eV": 0.14, "shift_with_the_hole_eV": {"r²SCAN": -0.6, "LAK": -0.63, "HSE06": -0.68}}], "other_atoms_within_4_Å": {"columns": "the atom (and its neighbours), its distance from the defect in Å, its initial-state shift in r²SCAN, and the change in that from the perfect film, in eV", "rows": ["O 155 (In2Zn) 1.63 -0.17 0.15", "Ga 34 (5 O) 2.34 0.21 0.14", "O 139 (In2GaZn) 2.53 0.40 -0.04", "In 5 (6 O) 2.67 -0.01 0.23", "Zn 40 (4 O, was 5 O) 2.74 0.08 -0.33", "O 82 (In3Ga) 2.75 0.22 0.07", "O 96 (Zn4, was InZn4) 2.83 0.46 -0.31", "In 19 (5 O) 2.90 0.23 0.04", "In 1 (6 O) 3.04 0.23 0.06", "O 95 (InGa2Zn) 3.09 0.64 -0.04", "Zn 48 (4 O) 3.19 0.08 -0.18", "Zn 69 (4 O) 3.23 0.13 -0.41", "O 83 (In3) 3.64 -0.33 0.07", "O 107 (In2Zn2) 3.72 -0.10 -0.13", "O 111 (InGa2) 3.72 0.17 0.14", "In 7 (6 O) 3.74 0.25 0.05", "O 108 (In2GaZn) 3.83 0.17 0.10", "O 160 (In2Zn2) 3.88 -0.32 -0.66", "O 116 (In2GaZn) 3.93 0.16 0.15"]}, "initial-state_shifts_in_r²SCAN_of_the_cell's_89_O_other_than_a_hydroxyl's": {"mean_change_from_the_perfect_film_of_the_11_within_4_Å_eV": -0.04, "greatest_eV": {"here": 0.84, "at_the_same_sites_in_the_perfect_film": 0.77}, "number_over_+0.8_eV": {"here": 1, "at_the_same_sites_in_the_perfect_film": 0}}, "rough_addition_to_the_shifts_beside_the_defect_if_it_were_alone,_with_no_background_or_free_carriers,_as_a_point_charge_in_the_film's_calculated_static_permittivity_eV": -0.19, "mean_seconds_for_one_hole_on_16_vCPUs,_with_the_last_two_starting_from_r²SCAN's_orbitals": {"the start in PBEsol": 172, "r²SCAN": 303, "LAK": 476, "HSE06": 1988}, "run_times": ["r²SCAN ground state, with core levels and field gradients, in VASP, 2 runs (162 to 163 atoms): 601 to 672 s each on 16 vCPUs (AMD EPYC, Intel Xeon).", "single points with a core hole in r²SCAN, then LAK, then HSE06, in VASP, 2 runs (163 atoms): 2,939 to 2,943 s each on 16 vCPUs (AMD EPYC, Intel Xeon).", "LAK ground state, with core levels and field gradients, in VASP (163 atoms): 743 s on 16 vCPUs (AMD EPYC).", "HSE06 ground state, with core levels and field gradients, in VASP (163 atoms): 4,410 s on 16 vCPUs (AMD EPYC)."]}